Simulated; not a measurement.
{"formula": "CsIn2I3", "space_group": "C2/c", "property": "orbital make-up of the electronic states", "method": {"name": "r²SCAN+rVV10, with Löwdin's projections of the states", "program": "our DFT code", "known_error": "In our tests on 61 crystals, our DFT code and VASP agreed within 0.05 eV on a centre and 1 point on a share nine times in ten, but another choice of orbitals often changes a share by 10 to 60% of itself, and typically moves a centre by 0.1 eV, or by 0.3 for an early metal's d and 0.7 for a metal's p."}, "notes": ["Our DFT code projects the states on free atoms' orbitals, made orthogonal by Löwdin's method, and our own script averages over energy, so counts and shares are approximate.", "A shell's centre is the mean energy of the middle 80% of its filled states, over all its element's atoms, and its marks are the means around their 10% and 90% points. Its count includes its share of the bonds, so a formally empty shell has one too.", "Energies are from the valence-band top, and states are counted down to −17 eV. A shell may have gaps between its marks, so its centre is a mean and needn't be a level. Weight in a distant band can pull a mark far out, and the centre too.", "The shares of the highest filled and the lowest empty state are means over any states that are degenerate with them. Those within 0.3 eV can differ, since a flatter band nearby can outweigh that state.", "The rest of the states lies in shells that aren't named, such as most elements' outer s, or in no orbital, as between the atoms. Most metals' empty p shells aren't projected on, so their neighbours' counts and shares take in part of that weight.", "The empty d shell of Cs isn't projected on, so the other atoms' shares take in part of that weight.", "These states are calculated without spin–orbit coupling, which would split Cs 5p, I 5p and In 5p.", "The remaining notes are on the crystal's structure and ground state.", "The gap of a halide in r²SCAN+rVV10 is typically 25 to 35% too narrow, by our tests."], "values": {"filled_shells": {"Cs 5p": {"electrons_per_atom": 6.0, "centre_eV": -8.26, "lower_mark_eV": -8.4, "upper_mark_eV": -8.2}, "In 5s": {"electrons_per_atom": 1.9, "centre_eV": -3.03, "lower_mark_eV": -4.6, "upper_mark_eV": -0.4}, "In 5p": {"electrons_per_atom": 1.0, "centre_eV": null, "lower_mark_eV": null, "upper_mark_eV": -1.4}, "I 5p": {"electrons_per_atom": 5.4, "centre_eV": -2.08, "lower_mark_eV": -3.6, "upper_mark_eV": -1.0}}, "shares_within_0.3_eV_of_the_valence_band_top_percent": {"I 5p": 55, "In 5s": 40, "In 5p": 3, "the rest": 2}, "shares_within_0.3_eV_of_the_conduction_band_bottom_percent": {"In 5p": 83, "I 5p": 4, "In 5s": 1, "the rest": 13}, "shares_of_the_highest_filled_state_percent": {"I 5p": 56, "In 5s": 41, "In 5p": 1, "the rest": 2}, "shares_of_the_lowest_empty_state_percent": {"In 5p": 81, "I 5p": 3, "the rest": 15}}, "structure": {"cell": {"a": 16.048, "b": 7.247, "c": 9.964, "beta": 107.77}, "sites": [["Cs", "4e", 0, 0.0236, 0.25], ["In", "8f", 0.1637, 0.5103, 0.5809], ["I", "4e", 0, 0.5233, 0.25], ["I", "8f", 0.1842, 0.0407, 0.5942]], "relaxed_in": "r²SCAN+rVV10", "starting_structure": "a calculated one from the Alexandria database"}, "ground_state": {"method": "r²SCAN+rVV10", "program": "our DFT code", "energy_above_hull_meV_per_atom": 78, "magnetic_order": "none"}, "notes_on_the_results": {"notes": ["Part of In 5p lies far down, among the s bands, which pull its lower mark down to −12.3 eV, and can pull its centre too, which comes out at −3.51 eV, so neither is given as a value.", "The highest energy at which Cs 5p holds most of the states is −8.10 eV, and the next band begins 3.35 eV above that."]}, "run_times": {"this_property": ["Our DFT code, r²SCAN+rVV10 single point with density of states (12 atoms, 48 k-points, 486-point k-mesh for the density of states): 72 s on 16 vCPUs (Intel Xeon)."]}}